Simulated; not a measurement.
{"formula": "Li2PtBr6", "space_group": "P-31m", "property": "electric field gradients and quadrupole couplings", "method": {"name": "r²SCAN+rVV10", "program": "dft", "known_error": "In our tests on 74 crystals, 83 quadrupole couplings of various elements lay typically 10% from the measured ones, and within 25% four times in five, though small ones can be far off."}, "notes": ["The gradients are for atoms at rest. Vzz is the tensor's principal value of largest size. A coupling is the size of eQVzz/h, for the isotope's tabulated quadrupole moment Q (Stone, IAEA, INDC(NDS)-0833, 2021).", "Spin–orbit coupling is left out, which can move the gradients at and beside Pt. In our tests it moved some heavy elements' by next to nothing, and Bi's in Bi₂Se₃ by over half.", "The remaining notes are on the crystal's structure and ground state.", "In our tests on compounds of Rh, Ir, Pd, Pt or Au with oxygen or a halogen, the gap in r²SCAN+rVV10 was typically 30 to 50% narrower than HSE06's, which may itself be too wide."], "structure": {"cell": {"a": 6.504, "c": 6.27}, "sites": [["Li", "2c", "1/3", "2/3", 0], ["Pt", "1a", 0, 0, 0], ["Br", "6k", 0.3109, 0, 0.2313]], "relaxed_in": "r²SCAN+rVV10", "starting_structure": "a calculated one, made by putting other elements into a structure from the Materials Project or the Crystallography Open Database and relaxing it with the learned potential PET-OMat"}, "values": {"sites": {"Li": {"Vzz_1e21_V_per_m2": 0.011, "asymmetry": 0.0, "isotope": "7Li", "quadrupole_coupling_size_MHz": 0.01, "highest_NQR_line_MHz": 0.005}, "Pt": {"Vzz_1e21_V_per_m2": null}, "Br": {"Vzz_1e21_V_per_m2": 55.0, "asymmetry": 0.07, "Vzz_axis": "towards a neighbouring Pt", "isotope": "79Br", "quadrupole_coupling_size_MHz": 410, "highest_NQR_line_MHz": 205}}}, "ground_state": {"method": "r²SCAN+rVV10", "program": "dft", "energy_above_hull_meV_per_atom": 0, "magnetic_order": "none"}, "notes_on_the_results": {"notes": ["In 10²¹ V/m², Vzz comes out as +0.6 (asymmetry 0.00) at Pt. That isn't given as a value, since it's what is left of large parts that cancel, on which our codes have disagreed.", "Among the atoms of Br, Vzz lies along 3 different directions.", "By Löwdin's projections, Br's p orbital along the axis of Vzz holds 1.48 electrons, and the two across it 1.95 each on average. These counts move charge from anions to cations, so they compare only between sites with like neighbours, and to about 0.03 electron. In our tests such counts followed large changes of a gradient, but not always those of about 10%."]}, "run_times": {"this_property": ["r²SCAN+rVV10 single point with electric field gradients (9 atoms, 192 k-points): 22 s on 4 vCPUs (Intel Xeon).", "r²SCAN+rVV10 single point (9 atoms, 192 k-points): 17 s on 4 vCPUs (Intel Xeon).", "Together these used 2.6 vCPU-minutes."]}}